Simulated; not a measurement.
{"formula": "RbKAuP", "space_group": "P2_1/m", "property": "relaxed structure and formation energy", "method": {"name": "r²SCAN+rVV10", "program": "dft"}, "notes": ["A learned potential took the relaxation's first steps, and DFT finished it. No distortion of lower symmetry was looked for, except any that an order of spins or orbitals brings, so the crystal may be unstable against one.", "The values with spin–orbit coupling rest on a further run, with no atom moved. All the others leave it out.", "The hull is built from a list of measured and predicted phases of these elements, in the same method. Most of those were relaxed by a learned potential and then loosely by DFT, which in a few left the potential's cell as it was.", "In our tests the cohesive energies of 22 transition metals missed by 0.4 eV per atom on average, and a compound carries its elements' errors in proportion.", "The formation energy is relative to bcc Rb, bcc K, fcc Au and black P (measured enthalpies usually start from red P or else from white P, which lies higher).", "Our list of phases has no other structure of this formula, so none was compared."], "caution": "Some of these results are doubtful; see the notes after them.", "structure": {"cell": {"a": 6.118, "b": 6.178, "c": 6.346, "beta": 106.31}, "sites": [["Rb", "2e", 0.4625, 0.25, 0.8223], ["K", "2e", 0.8116, 0.25, 0.4883], ["Au", "2a", 0, 0, 0], ["P", "2e", 0.2319, 0.25, 0.2579]], "relaxed_in": "r²SCAN+rVV10", "before_relaxation": {"source": "a calculated one from the Open Quantum Materials Database", "space_group": "P2_1/m", "cell": {"a": 6.272, "b": 6.459, "c": 6.345, "beta": 107.06}, "sites": [["Rb", "2e", 0.4701, 0.25, 0.8181], ["K", "2e", 0.8206, 0.25, 0.4771], ["Au", "2a", 0, 0, 0], ["P", "2e", 0.2337, 0.25, 0.2479]]}}, "values": {"formation_energy_eV_per_atom": -0.564, "energy_above_hull_meV_per_atom": 3, "cohesive_energy_eV_per_atom": 2.84, "band_gap_eV": 1.09, "gap_is_direct": true, "least_direct_gap_eV": 1.09, "density_g_per_cm3": 5.09, "volume_Å3_per_atom": 28.77, "magnetic_order": "none", "formation_energy_with_spin_orbit_eV_per_atom": -0.563, "band_gap_with_spin_orbit_eV": 1.0, "least_direct_gap_with_spin_orbit_eV": 1.0, "dimensions_of_bonding": 3, "is_polar": false, "nearest_neighbours_Å": {"Au–P": 2.4, "K–P": 3.3, "Rb–K": 3.4}, "neighbours": {"Rb": "5 K at 3.40 to 4.17 Å, 4 P (1 at 3.44, 1 at 3.46 and 2 at 3.72 Å), 4 Au (2 at 3.52 and 2 at 3.67 Å) and 2 Rb at 3.78 Å", "K": "4 P (1 at 3.30, 1 at 3.44 and 2 at 3.53 Å), 5 Rb at 3.40 to 4.17 Å, 4 Au (2 at 3.49 and 2 at 3.91 Å) and 2 K at 3.83 Å", "Au": "2 P at 2.40 Å (180° apart), 2 Au at 3.09 Å, 2 K at 3.49 Å and 4 Rb (2 at 3.52 and 2 at 3.67 Å)", "P": "2 Au at 2.40 Å (80° apart), 4 K (1 at 3.30, 1 at 3.44 and 2 at 3.53 Å) and 4 Rb (1 at 3.44, 1 at 3.46 and 2 at 3.72 Å)"}, "lowest_mixture_of_other_formulas": [{"formula": "K2AuP", "space_group": "Cmcm", "share_of_atoms": 0.5, "formation_energy_eV_per_atom": -0.578, "structure_is_from": "the Materials Project"}, {"formula": "Rb2AuP", "space_group": "Cmcm", "share_of_atoms": 0.5, "formation_energy_eV_per_atom": -0.556, "structure_is_by_analogy": true}], "energy_above_that_mixture_meV_per_atom": 3}, "notes_on_the_results": {"notes": ["No moments survive from a start with parallel spins.", "The band gap is direct, at Γ.", "At its size, the gap in r²SCAN+rVV10 is typically 20 to 40% too narrow, by our tests, and can be under half the real one."], "on_the_method": {"known_error": "On compounds with a large volume per atom in our tests, it missed measured formation enthalpies by 0.06 eV per atom and volumes by 1.7% on average. Its competing phases and elements may have used any of our builds. Put on one zero, their energies agreed within 0.13 meV per atom in nine of ten, but about one magnetic run in fifty ended in another state."}}, "run_times": {"relaxation_and_ground_state": ["The learned potential PET-MAD, first guess at the structure, which DFT may not use (8 atoms): 11 s on 4 vCPUs (AMD EPYC).", "r²SCAN+rVV10 single point, 3 runs (8 atoms): from 7 s (24 k-points) to 30 s (168 k-points) on 4 vCPUs (Intel Xeon), summing to 55 s.", "r²SCAN+rVV10 relaxation (8 atoms, 36 k-points, 5 steps): 30 s on 4 vCPUs (Intel Xeon).", "r²SCAN+rVV10 single point with band energies (8 atoms, 36 k-points, bands at 111 k-points): 3 s on 16 vCPUs (AMD EPYC).", "r²SCAN+rVV10 single point with band energies (8 atoms, 36 k-points, bands at 5 k-points): 10 s on 4 vCPUs (Intel Xeon).", "r²SCAN+rVV10+SOC single point with band energies (8 atoms, 24 k-points, bands at 11 k-points): 9 s on 16 vCPUs (Intel Xeon).", "Together these used 10 vCPU-minutes."]}}